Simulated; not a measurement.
{"formula": "Ni2Co(PO4)2", "space_group": "P2_1", "property": "a calculation that gave no result", "of": {"calculation": "a switching path"}, "method": {"name": "a switching path, for the crystal as relaxed in r²SCAN+U (U = 2.4 eV on Ni and 2.3 eV on Co)", "program": "The DFT code for the ground state"}, "notes": ["The remaining notes are on the crystal's structure and ground state.", "In our tests on oxides, the gap in r²SCAN with a U missed measured ones by 0.5 eV on average, and was about as often too wide as too narrow.", "r²SCAN+U can choose the wrong magnetic order, or give one to a crystal that really has none."], "caution": "Some of these results are doubtful; see the notes after them.", "structure": {"cell": {"a": 5.884, "b": 4.713, "c": 10.19, "beta": 91.17}, "sites": [["Ni", "2a", -0.0034, 0, 0.2529], ["Ni", "2a", 0.258, 0.5131, 0.4756], ["Co", "2a", 0.2622, 0.9804, 0.9765], ["P", "2a", 0.242, 0.4236, 0.1576], ["P", "2a", 0.25, 0.0773, 0.6531], ["O", "2a", 0.0356, 0.2327, 0.5869], ["O", "2a", 0.0282, 0.2678, 0.0934], ["O", "2a", 0.2244, 0.7464, 0.1515], ["O", "2a", 0.2325, 0.7542, 0.6466], ["O", "2a", 0.2449, 0.3067, 0.2987], ["O", "2a", 0.2476, 0.1913, 0.7945], ["O", "2a", 0.4374, 0.3105, 0.0747], ["O", "2a", 0.4475, 0.1977, 0.5745]], "relaxed_in": "r²SCAN+U (U = 2.4 eV on Ni and 2.3 eV on Co)", "starting_structure": "a calculated one from the Materials Project"}, "ground_state": {"method": "r²SCAN+U", "program": "dft", "energy_above_hull_meV_per_atom": 2, "magnetic_order": "antiferromagnetic"}, "notes_on_the_results": {"notes": ["Those differ slightly, which adds to the error of any difference between the runs, and can by itself fail a check.", "The polarisation would be the change from a reference, a non-polar structure halfway to the reversed crystal, and each one that DFT was given couldn't be relaxed, or changed too far as it relaxed."]}, "run_times": {"this_calculation": ["r²SCAN+U relaxation, 6 runs (26 atoms, spin-polarised): from 32 s (30 k-points, 2 steps) to 6.2 min (32 k-points, 30 steps) on 16 vCPUs (AMD EPYC), summing to 17 min.", "r²SCAN+U single point, 4 runs (26 atoms, spin-polarised): from 1.7 min (144 k-points) to 1.8 min (140 k-points) on 16 vCPUs (AMD EPYC), summing to 7.0 min.", "r²SCAN+U relaxation, with its SCF unconverged (26 atoms, 32 k-points, spin-polarised): 2.1 min on 16 vCPUs (AMD EPYC).", "r²SCAN+U relaxation (26 atoms, 32 k-points, spin-polarised, 24 steps): 50 min on 16 vCPUs (AMD EPYC).", "Together these used 20 vCPU-hours."]}}